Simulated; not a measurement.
{"formula": "SrMg9Zn2", "space_group": "I4_1/amd", "property": "orbital make-up of the electronic states", "method": {"name": "r²SCAN, with Löwdin's projections of the states", "program": "our DFT code", "known_error": "In our tests on 61 crystals, our DFT code and VASP agreed within 0.05 eV on a centre and 1 point on a share nine times in ten, but another choice of orbitals often changes a share by 10 to 60% of itself, and typically moves a centre by 0.1 eV, or by 0.3 for an early metal's d and 0.7 for a metal's p."}, "notes": ["Our DFT code projects the states on free atoms' orbitals, made orthogonal by Löwdin's method, and our own script averages over energy, so counts and shares are approximate.", "A shell's centre is the mean energy of the middle 80% of its filled states, over all its element's atoms, and its marks are the means around their 10% and 90% points. Its count includes its share of the bonds, so a formally empty shell has one too.", "In our tests against measurement (in arXiv:1505.05245 and arXiv:2007.11150), r²SCAN put the d states of Zn and Cd 1.6 to 3.2 eV too high.", "Energies are from the Fermi level, and states are counted down to −17 eV. A shell may have gaps between its marks, so its centre is a mean and needn't be a level. Weight in a distant band can pull a mark far out, and the centre too.", "Densities of states are of both spins, and are converged to about 5%, except beside narrow peaks and in dips. Those at the Fermi level are averaged over about 0.1 eV, so beside a steep edge they take in its tail.", "The empty d shell of Sr is projected on for the shares, and not for the counts.", "The d shell of Sr is wide enough to take in part of the neighbours' states, so its weight at the Fermi level can be too high."], "caution": "Some of these results are doubtful; see the notes after them.", "values": {"filled_shells": {"Zn 3d": {"electrons_per_atom": 10.0, "centre_eV": -7.46, "lower_mark_eV": -7.5, "upper_mark_eV": -7.4}}, "states_at_the_fermi_level_per_eV_per_atom": 0.34, "mean_states_per_eV_per_atom_in_ranges_from_the_fermi_level": {"−1.5 to 0 eV": 0.41, "−0.3 to 0 eV": 0.3, "0 to 0.3 eV": 0.28, "0 to 1.5 eV": 0.38}, "shares_at_the_fermi_level_percent": {"Sr 4d": 19, "the rest": 81}, "states_at_the_fermi_level_per_eV_per_atom_of_its_element": {"Sr 4d": 0.76, "Zn 3d": 0.003}}, "structure": {"origin_choice": 2, "cell": {"a": 12.021, "c": 7.65}, "sites": [["Sr", "4a", 0, 0.75, 0.125], ["Mg", "4b", 0, 0.25, 0.375], ["Mg", "32i", 0.1234, 0.0505, 0.1891], ["Zn", "8d", 0, 0, 0.5]], "relaxed_in": "r²SCAN", "starting_structure": "a calculated one from the Alexandria database"}, "ground_state": {"method": "r²SCAN", "program": "our DFT code", "energy_above_hull_meV_per_atom": 0, "magnetic_order": "none"}, "notes_on_the_results": {"notes": ["Within 1.5 eV of the Fermi level the density of states, per eV and atom and averaged over about 0.1 eV, is highest (0.54) at −0.65 eV. Within 1.5 eV of the Fermi level it is lowest (0.26) at +0.20 eV.", "The rest of the states lies in shells that aren't named, such as most elements' outer s, or in no orbital, as between the atoms. At the Fermi level it is so large that the named shells are a poor description. Most metals' empty p shells aren't projected on, so their neighbours' counts and shares take in part of that weight."]}, "run_times": {"this_property": ["Our DFT code, r²SCAN single point with density of states, 2 runs (24 atoms, 6×6×6 k-mesh, 10×10×10 k-mesh for the density of states): 49 to 53 s each on 16 vCPUs (AMD EPYC).", "Of these, the runs added for the analysis of the shells (methods run: r²SCAN) used 14 vCPU-minutes.", "Of these, the runs added for the analysis of the Fermi level (methods run: r²SCAN) used 13 vCPU-minutes.", "A calculation may also rest on runs that weren't added for it."]}}